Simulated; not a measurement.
{"film": "amorphous In–Ga–Zn oxide (In:Ga:Zn = 3:1:2)", "defect": "one added H", "series": "Added H atoms in amorphous In–Ga–Zn oxide (In:Ga:Zn = 3:1:2), from site to site", "method": "Plane-wave PAW DFT in our DFT code, at the one k-point (¼, ¼, ¼) and at the film's own fixed lattice. r²SCAN found the structures, with the middle of a smooth cutoff at 330 eV in the searches and then at 540 eV. HSE06, DD-PBE0 and HISS are single points at those structures, at 510 eV. DD-PBE0 has 1/ε∞ = 0.26 of exact exchange, by the film's calculated ε∞, and HISS is a double range-separated hybrid. An even number of electrons was relaxed without spin, and then tested for a lower magnetic state in r²SCAN, but in the hybrids only at saddles with a narrow gap. \"HSE06, relaxed\" is no single point, but has each structure converged again in HSE06. At each charge DFT relaxed starting structures about the site, and for a full shell that stayed there a learned potential proposed more. The lowest form at the site was taken, which needn't be the lowest in the cell. Where hops were searched, it then settled, step by step, into any lower minimum that it reaches with its electrons kept, either over less than 0.2 eV or, if that minimum is no hop away, by a way no higher than its lowest hop. Values are for the settled form unless they say otherwise. H was searched throughout one sphere, of radius 3.5 Å about an O, so its forms lie at different places. At +1 it's a hydroxyl. At −1 it was searched as H⁻ on metal, and separately as a hydroxyl beside two electrons that metals trap within 4.2 Å of the H, and a level takes the lower of those in each method unless it says otherwise. That second search mostly began by drawing two metals together as the O between them made way. It had no learned potential, hops or settling, so how fast its form arises is unknown, and charge 0 wasn't started from it. A formation energy has the Fermi level at the conduction edge, counts O from ½O₂ and H from ½H₂ at rest, and has Kumagai and Oba's correction for a charge's images. A level (q/q′) is the Fermi level at which those charges tie. Levels are counted from the same method's conduction edge in the perfect cell, with its atoms at rest, so a negative one is in the gap and a positive one in the band. That edge is at Γ, from a 2×2×2 mesh. Electrons that spread over more than a quarter of the atoms are the band's, and give no value. Atoms' shares and charges, lengths and harmonic wavenumbers are r²SCAN's. A free energy adds the ideal gas and three modes for each atom that comes or goes, and no other change in the film's vibrations or edges. To see whether the glass itself had relaxed, each full shell's form was undone, with any missing O put back in the best of up to 25 holes. A form one hop away wasn't, and may include such a gain. It's the end of one of the lowest few hops, and others may end lower. In, Ga and Zn count as bonded to O within 2.65, 2.35 and 2.5 Å, and to H within 2.45, 2.2 and 2.25. A bond to O is broken or made if it passes that by 0.15 Å on both sides. Coordinates are in Å from the O, the vacant site, the H or the middle of two H.", "film's_making": "The film is modelled by 7 cubic, periodic and stoichiometric cells of 168 atoms, with no surface and no hydrogen of their own. A learned potential cooled each from a melt, at 10 K/ps from 1,900 to 700 K, at no pressure. 1 more of this film's cells was dropped for beginning to crystallise. r²SCAN relaxed the cells to zero pressure, though a cube keeps a shear stress of about 1 GPa, and aged them: it put a vacancy (neutral, and +2) or a proton at each O, or a hydride beside each metal atom, relaxed, undid that and relaxed again, and kept any form that was over 0.04 eV lower with no O–O or metal–metal bond. A wider search can still find lower ones. A sputtered or ALD film isn't made so, and its structure may differ.", "known_errors": "At 34 sites r²SCAN's search was repeated with twice the effort and another seed. Of their 60 forms, 49 kept their energy within 0.05 eV. Seven came out lower, by up to 0.4 eV (about 30% of r²SCAN's gap), and four higher, by up to 0.75. Forms in five compositions were relaxed again in cells eight times as large, in r²SCAN at the lower cutoff and with no new search. Some bare vacancies then gave their electrons to the band, and fell by 0.4 to 1.5 eV (30% of r²SCAN's gap or more), so the small cell can hold forms that a film wouldn't. They were all three neutral ones whose filled level lay within 0.3 eV of the conduction edge, three of 13 from there to 0.7, and seven of nine at +1 within 0.6, but none of 13 deeper forms. With electrons kept at the defect, 39 levels moved by 0.05 eV (root mean square; 4% of that gap), and 81 formation energies by 0.06, but 20 others, in which more than five atoms move over 0.5 Å, by 0.18 (15%). At the same structures, 16 r²SCAN levels differed in VASP by 0.04 eV, and 40 formation energies by 0.07 (root mean squares; 3 and 5% of the gap). From each method's conduction edge, 29 levels lay on average 0.57 eV higher in r²SCAN than in the RPA with G₀W₀'s edge, and 0.40 higher in HSE06 (19 and 14% of G₀W₀'s gap). DD-PBE0's and HISS's differed from the RPA's by 2 and 5% of it (root mean squares), though their gaps are 17% wider. Those tests were made before the hydroxyl was searched at −1. With about twice the starts its energy stayed within 0.05 eV at 17 of 24 sites, fell at six, by up to 0.3 eV (about 25% of r²SCAN's gap), and rose at one, by 0.4. A site then also starts from the whole cell's other minima, which lowered about one in eight, by a median of 0.3 eV and up to 1.2. Others may be missed by as much. In cells eight times as large, 20 forms with two electrons trapped beside one H were relaxed again too. Five of the nine whose filled level lay over r²SCAN's conduction edge or within 0.3 eV of it gave them to the band, but none of 11 deeper ones. With their electrons kept, their levels moved by 0.05 eV (root mean square; 3% of r²SCAN's gap). With the hydroxyl, 13 r²SCAN levels differed in VASP by 0.02 eV (2% of the gap), and 11 lay on average 0.57 eV over the RPA's, HSE06's 0.36 over, DD-PBE0's 0.04 under and HISS's 0.06 over (19, 12, 1 and 2% of G₀W₀'s gap). The correction for images puts its whole charge at the H, which by a model of two point charges lowers its level by about 0.02 eV.", "lab_check": "We found no measured thermodynamic level or formation energy of this defect in an amorphous film, so those and their trends with composition are unchecked. r²SCAN and HSE06 make H a shallow donor in crystalline ZnO, In₂O₃ and β-Ga₂O₃, as H or muonium is observed to be, while DD-PBE0 and HISS put its (+1/−1) level 0.3 eV under β-Ga₂O₃'s conduction edge. In dense amorphous InGaZnO₄ each method makes the lowest H⁺ stabler than the lowest H⁻ up to the conduction edge, in all eight cells, and in HSE06 no neutral atom was stable at any of 58 sites, as measured carriers and muons imply. A hydroxyl beside two trapped electrons, which was searched after that check, is stabler than the cell's lowest H⁺ at the edge in one of them in DD-PBE0 and HISS, and in none in r²SCAN or HSE06. With no bar set, H⁻'s filled level there (at the 50 or so sites where it stood out from the valence band) was on average 27% shallower in HSE06 than a measured state that grows with H but may be OH's, and 3 to 6% deeper in HISS and DD-PBE0. Five of hydrogen's harmonic wavenumbers in crystalline ZnO and In₂O₃ were 5.3% from measured ones in r²SCAN (root mean square, with the stretches' anharmonicity taken out), which just misses our bar of 5%. HSE06's gap of amorphous InGaZnO₄ is 21% under measured ones, and DD-PBE0's and HISS's are 8 to 9% over.", "cell": {"atoms": "In36 Ga12 Zn24 O96", "side_Å": 12.86, "film's_density_g/cm³": 6.19}, "site": "cell 6, site 90, an O that was chosen at random, apart from its cell's others", "cell's_gap_eV": {"r²SCAN": 1.11, "HSE06": 2.2, "DD-PBE0": 2.98, "HISS": 3.09, "HSE06, relaxed": 2.25}, "calculated_static_permittivity_in_the_correction": 13.9, "charges": [{"charge": "+1", "starting_structures": "49, of which 12 went to another place or bonding", "hydrogen_is": "a hydroxyl", "hydrogen": [{"nearest_O_Å": 0.981, "next_O_Å": 1.8, "between_those_O_Å": 2.73, "nearest_O's_metals": "In at 2.12 Å (5 O), In at 2.14 Å (5 O)", "Bader_charge_e": 0.61}], "from_the_chosen_site_Å": 0.92, "film's_change": {"furthest_move": "O by 1.21 Å", "move_over_0.5_Å": "2 O and 1 In", "bonds_broken": "3 In–O and 1 Zn–O", "bonds_made": "1 In–O and 1 Zn–O"}, "H's_wavenumbers_cm⁻¹": [3387, 1093, 736], "of_which_the_images'_correction_in_r²SCAN_eV": 0.06, "to_add_for_a_free_energy_eV": {"for its H, against 0.05 bar of H₂": {"100 °C": 0.44}}}, {"charge": "0", "searched_without": "any start from the hydroxyl beside trapped electrons, which with one electron may be a form too, and the lowest", "starting_structures": "2, of which 1 gave electrons to the conduction band", "hydrogen_is": "H on metal", "hydrogen": [{"nearest_O_Å": 2.373, "its_metals": "Zn at 1.92 Å (5 O), In at 1.97 Å (4 O)", "Bader_charge_e": -0.22}], "from_the_chosen_site_Å": 2.83, "film's_change": {"furthest_move": "O by 1.88 Å", "move_over_0.5_Å": "2 O and 1 Zn", "bonds_broken": "1 In–O and 1 Zn–O", "bonds_made": "2 In–O"}}, {"charge": "−1", "searched_as": "H⁻ on metal", "starting_structures": "45, of which 6 went to another place or bonding and 4 gave electrons to the conduction band", "hydrogen_is": "H on metal", "hydrogen": [{"nearest_O_Å": 2.65, "its_metals": "In at 1.82 Å (4 O), Zn at 1.98 Å (5 O)", "Bader_charge_e": -0.43}], "from_the_chosen_site_Å": 2.87, "film's_change": {"furthest_move": "O by 1.96 Å", "move_over_0.5_Å": "2 O", "bonds_broken": "1 In–O", "bonds_made": "2 In–O"}, "H's_wavenumbers_cm⁻¹": [1529, 796, 645], "highest_filled_Kohn–Sham_level_with_over_8%_on_H,_where_near_or_over_the_valence_edge_eV": {"r²SCAN": -0.99, "HSE06": -1.84, "DD-PBE0": -2.61, "HISS": -2.64, "HSE06, relaxed": -1.91}, "of_which_the_images'_correction_in_r²SCAN_eV": 0.1, "to_add_for_a_free_energy_eV": {"for its H, against 0.05 bar of H₂": {"100 °C": 0.3}}}, {"charge": "−1", "searched_as": "a hydroxyl beside two trapped electrons", "starting_structures": "96, of which 51 gave electrons to the conduction band, 7 went to another place or bonding and 2 trapped their charge elsewhere in the film", "hydrogen_is": "a hydroxyl", "hydrogen": [{"nearest_O_Å": 0.965, "next_O_Å": 2.83, "between_those_O_Å": 3.07, "nearest_O's_metals": "Zn at 2.14 Å (4 O), In at 2.22 Å (6 O), Zn at 2.23 Å (5 O)", "Bader_charge_e": 0.55}], "trapped_electrons": {"of_the_highest_filled_level": "Ga with 3 O has 19% (and gains 0.66 e), In with 4 O has 15% (and gains 0.46 e)", "closest_of_those_metals": "Ga–In at 2.73 Å, against 3.11 in the perfect film"}, "from_the_chosen_site_Å": 2.77, "film's_change": {"furthest_move": "O by 1.51 Å", "move_over_0.5_Å": "1 O", "bonds_broken": "1 Ga–O", "bonds_made": "1 In–O and 1 Zn–O"}, "H's_wavenumbers_cm⁻¹": [3712, 748, 623], "trapped_electrons'_Kohn–Sham_level_eV": {"r²SCAN": -0.45, "HSE06": -1.06, "DD-PBE0": -1.8, "HISS": -1.64, "HSE06, relaxed": -1.14}, "of_which_the_images'_correction_in_r²SCAN_eV": 0.09, "to_add_for_a_free_energy_eV": {"for its H, against 0.05 bar of H₂": {"100 °C": 0.43}}, "relaxed_at_+1,_in_r²SCAN_at_the_lower_cutoff": {"over_the_form_given_at_+1_eV": 0.52, "film's_furthest_atom_from_its_first_place_Å": 1.3}}], "stable_charge_at_the_conduction_edge,_before_any_hop": {"r²SCAN": "+1", "HSE06": "+1", "DD-PBE0": "+1", "HISS": "+1"}, "those_methods_agree_on_it": true, "notes": ["At charge +1, relaxing in HSE06 led to another structure, with a move of 0.6 Å, so that has no value.", "At charge 0, in relaxed HSE06, the electrons lie in the conduction band, so there is no value.", "At charge 0, the program warns of gap_may_close in relaxed HSE06.", "At charge 0, relaxing in HSE06 led to another structure, with a move of 1.9 Å, so that has no value.", "In the first form at −1, the film doesn't go back once the defect is undone, but in r²SCAN stays 0.31 eV over where it began.", "In the second form at −1, the film doesn't go back once the defect is undone, but in r²SCAN stays 1.07 eV over where it began."], "note_on_the_runs": "A run of rough relaxations has up to four, with the time of all and the steps of the longest.", "run_times": ["rough r²SCAN relaxations of a search, in our DFT code, 31 runs (168 to 169 atoms): 51 to 557 s each on 8 vCPUs (AMD EPYC, Intel Xeon).", "relaxations with a learned potential, and not DFT, 2 runs (169 atoms): 6 to 15 s each on one shared H100.", "r²SCAN relaxation and single point, in our DFT code, 7 runs (168 to 169 atoms): 158 to 410 s each on 8 vCPUs (AMD EPYC, Intel Xeon).", "single points in HSE06, DD-PBE0, HISS, with the search for lower states, in our DFT code, 4 runs (168 to 169 atoms): 39 to 117 s each on one H200.", "HSE06 relaxation and single point, in our DFT code, 4 runs (168 to 169 atoms): 22 to 74 s each on one H200.", "r²SCAN force constants by finite differences, in our DFT code, 3 runs (169 atoms): 174 to 546 s each on 8 vCPUs (AMD EPYC, Intel Xeon).", "the molecule H₂ in each method, in our DFT code (2 atoms): 46 s on one H200.", "rough r²SCAN relaxations of a search, in our DFT code, 26 runs (168 to 169 atoms): 205 to 3,048 s each on 4 vCPUs (AMD EPYC, Intel Xeon).", "single points in HSE06, DD-PBE0, HISS, with the search for lower states, in our DFT code (169 atoms): 42 s on one H100.", "HSE06 relaxation and single point, in our DFT code (169 atoms): 31 s on one H100.", "single points in r²SCAN, HSE06, DD-PBE0, HISS, with the search for lower states, in our DFT code (168 atoms): 137 s on one H200.", "single points in HSE06, with the search for lower states, in our DFT code (168 atoms): 41 s on one H200."]}